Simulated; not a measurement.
{"formula": "HgMnO3", "space_group": "P-1", "property": "electric field gradients and quadrupole couplings", "method": {"name": "r²SCAN+U (U = 1.7 eV on Mn)", "program": "dft", "known_error": "These runs use the DFT code's usual PAW data, as the ground state did."}, "notes": ["The gradients are for atoms at rest. Vzz is the tensor's principal value of largest size. A coupling is the size of eQVzz/h, for the isotope's tabulated quadrupole moment Q (Stone, IAEA, INDC(NDS)-0833, 2021). A site's number counts its element's sites in the structure's order.", "Spin–orbit coupling is left out, which can move the gradients at and beside Hg. In our tests it moved some heavy elements' by next to nothing, and Bi's in Bi₂Se₃ by over half.", "We haven't compared a gradient at Hg with measurement, so the known error doesn't cover it.", "The gradients are those of the magnetic state, whose order, uneven filling of the orbitals or slight distortion can give a site a gradient or an asymmetry that the structure's symmetry forbids. Where it makes a site's atoms differ, the largest is given. An NQR line leaves out the hyperfine field of that order, which would split it.", "The remaining notes are on the crystal's structure and ground state.", "In our tests on oxides, the gap in r²SCAN with a U missed measured ones by 0.5 eV on average, and was about as often too wide as too narrow.", "r²SCAN+U can choose the wrong magnetic order, or give one to a crystal that really has none."], "caution": "Some of these results are doubtful; see the notes after them.", "values": {"sites": {"Hg": {"Vzz_1e21_V_per_m2": -17.4, "asymmetry": 0.13, "Vzz_axis": "towards a neighbouring O", "isotope": "201Hg", "quadrupole_coupling_size_MHz": 163, "highest_NQR_line_MHz": 81.6}, "Mn": {"Vzz_1e21_V_per_m2": -1.38, "asymmetry": 0.95, "isotope": "55Mn", "quadrupole_coupling_size_MHz": 11.0, "highest_NQR_line_MHz": 2.93}, "O1": {"Vzz_1e21_V_per_m2": -7.47, "asymmetry": 0.4, "isotope": "17O", "quadrupole_coupling_size_MHz": 4.62, "highest_NQR_line_MHz": 1.35}, "O2": {"Vzz_1e21_V_per_m2": -7.63, "asymmetry": 0.13, "isotope": "17O", "quadrupole_coupling_size_MHz": 4.72, "highest_NQR_line_MHz": 1.41}, "O3": {"Vzz_1e21_V_per_m2": -5.32, "asymmetry": 0.71, "isotope": "17O", "quadrupole_coupling_size_MHz": 3.29, "highest_NQR_line_MHz": 0.913}}}, "structure": {"cell": {"a": 5.125, "b": 5.136, "c": 5.844, "alpha": 96.1, "beta": 109.5, "gamma": 119.09}, "sites": [["Hg", "2i", 0.2337, 0.1393, 0.3915], ["Mn", "2i", 0.3262, 0.6669, 0.9911], ["O", "2i", 0.1225, 0.6905, 0.2034], ["O", "2i", 0.2741, 0.93, 0.807], ["O", "2i", 0.488, 0.5184, 0.7893]], "relaxed_in": "r²SCAN+U (U = 1.7 eV on Mn)", "starting_structure": "a calculated one from the Open Quantum Materials Database"}, "ground_state": {"method": "r²SCAN+U", "program": "dft", "energy_above_hull_meV_per_atom": 44, "magnetic_order": "antiferromagnetic"}, "notes_on_the_results": {"notes": ["Where the asymmetry is near 1, Vzz's sign and axis say little.", "The remaining notes are on the crystal's structure and ground state.", "The crystal's relaxation began in space group R-3 with 10 atoms in the primitive cell, and didn't keep that symmetry."]}, "run_times": {"this_property": ["r²SCAN+U single point with electric field gradients (20 atoms, 200 k-points, spin-polarised): 78 s on 16 vCPUs (Intel Xeon)."]}}